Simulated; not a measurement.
{"formula": "Sr2CuZnGa2", "space_group": "Ibam", "property": "electric field gradients and quadrupole couplings", "method": {"name": "r²SCAN", "program": "dft", "known_error": "In our tests on 74 crystals, 83 quadrupole couplings of various elements lay typically 10% from the measured ones, and within 25% four times in five, though small ones can be far off."}, "notes": ["The gradients are for atoms at rest. Vzz is the tensor's principal value of largest size. A coupling is the size of eQVzz/h, for the isotope's tabulated quadrupole moment Q (Stone, IAEA, INDC(NDS)-0833, 2021)."], "caution": "Some of these results are doubtful; see the notes after them.", "values": {"sites": {"Sr": {"Vzz_1e21_V_per_m2": 1.46, "asymmetry": 0.02, "isotope": "87Sr", "quadrupole_coupling_size_MHz": 10.8, "highest_NQR_line_MHz": 1.8}, "Cu": {"Vzz_1e21_V_per_m2": -0.36, "asymmetry": 0.57, "Vzz_axis": "along c", "isotope": "63Cu", "quadrupole_coupling_size_MHz": 1.92, "highest_NQR_line_MHz": 1.01}, "Zn": {"Vzz_1e21_V_per_m2": -0.6, "asymmetry": 0.76, "isotope": "67Zn", "quadrupole_coupling_size_MHz": 1.77, "highest_NQR_line_MHz": 0.487}, "Ga": {"Vzz_1e21_V_per_m2": 1.23, "asymmetry": 0.07, "isotope": "69Ga", "quadrupole_coupling_size_MHz": 5.07, "highest_NQR_line_MHz": 2.54}}}, "structure": {"cell": {"a": 6.279, "b": 14.518, "c": 6.272}, "sites": [["Sr", "8j", 0.2482, 0.3393, 0], ["Cu", "4a", 0, 0, 0.25], ["Zn", "4b", 0.5, 0, 0.25], ["Ga", "8j", 0.2397, 0.0908, 0]], "relaxed_in": "r²SCAN", "starting_structure": "a calculated one from the Alexandria database"}, "ground_state": {"method": "r²SCAN", "program": "dft", "energy_above_hull_meV_per_atom": 47, "magnetic_order": "none"}, "notes_on_the_results": {"notes": ["At Cu, a coarser mesh of k-points changes the gradient by 9%.", "By Löwdin's projections, Cu's d orbitals hold 9.72 electrons, and dxy + dx²−y² − (dxz + dyz)/2 − dz² is +0.01, with z along the axis of Vzz. These counts move charge from anions to cations, so they compare only between sites with like neighbours, and to about 0.03 electron. A positive imbalance makes Vzz more positive, but uneven p orbitals, which aren't counted, often outweigh it.", "At Sr, Zn and Ga, a coarser mesh of k-points may change the gradient by up to a quarter, or by 0.04 × 10²¹ V/m² where it is small."]}, "run_times": {"this_property": ["r²SCAN single point with electric field gradients, 2 runs (12 atoms): 14 s (320 k-points) and 18 s (600 k-points) on 16 vCPUs (AMD EPYC).", "r²SCAN single point (12 atoms, 320 k-points): 87 s on 16 vCPUs (AMD EPYC).", "Together these used 32 vCPU-minutes."]}}